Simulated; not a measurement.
{"formula": "LiNiTc2O8", "space_group": "P-3m1", "property": "band gap", "method": {"name": "HSE06, without phonons or spin–orbit coupling", "program": "dft", "known_error": "In our tests HSE06 and r²SCAN disagreed on which magnets are half-metals, as on Co₂MnSi and Co₂FeSi, and we have no test of one spin's gap against measurement."}, "notes": ["HSE06 exaggerates a metal's splitting of the spins, and can make a half-metal of one that really has no such gap, or no moments.", "The calculation keeps the crystal's symmetry, so it could miss a gap that needs orbitals or charges to order, or atoms to pair.", "Spin–orbit coupling, which is left out, can open a gap in a partly filled 4d or 5d shell.", "An atomic sphere holds only a third to three quarters of a 4d or 5d ion's spin.", "The remaining notes are on the crystal's structure and ground state.", "r²SCAN+U can choose the wrong magnetic order, or give one to a crystal that really has none."], "caution": "The crystal's structure or ground state is in some doubt; see the notes after the results.", "structure": {"cell": {"a": 5.729, "c": 5.359}, "sites": [["Li", "1a", 0, 0, 0], ["Ni", "1b", 0, 0, 0.5], ["Tc", "2d", "1/3", "2/3", 0.3392], ["O", "2d", "1/3", "2/3", 0.6548], ["O", "6i", 0.162, 0.838, 0.2548]], "relaxed_in": "r²SCAN+U (U = 2.4 eV on Ni)", "starting_structure": "a calculated one from the Alexandria database"}, "values": {"band_gap_eV": 0.0, "gap_of_one_spin_eV": 3.89, "sizes_of_the_largest_moments_within_atomic_spheres_μB": {"Ni": 1.67, "Tc": 0.21}}, "ground_state": {"method": "r²SCAN+U", "program": "dft", "energy_above_hull_meV_per_atom": 115, "band_gap_eV": 0.0, "magnetic_order": "ferromagnetic"}, "notes_on_the_results": {"notes": ["The bands touch, cross or nearly do, so any gap is under 0.05 eV.", "The band edges aren't followed once the gap has closed, so how far the bands overlap or have crossed is unknown.", "It is a half-metal in HSE06: the majority spin has a gap of 3.89 eV, with the Fermi level about 3.1 eV above the gap's lower edge.", "In r²SCAN+U it is a half-metal too.", "The remaining notes are on the crystal's structure and ground state.", "A distortion to a lower symmetry strains the crystal by up to 0.6% and shifts atoms by up to 0.02 Å, which is averaged out in the structure that is given.", "The ground state's Fermi level lies about 0.2 eV above a gap of about 2.5 eV, with 1 electron between them for every 12 atoms.", "The crystal comes out as a metal with its U, which suits insulators: a U favours moments, and an order of charges or orbitals that would open a gap can be missed."]}, "run_times": {"this_property": ["HSE06 single point with band energies, 2 runs (12 atoms, 90 k-points, bands at 17 k-points, spin-polarised): 41 to 71 s each on 16 vCPUs.", "PBEsol+U single point, 2 runs (12 atoms, 18 k-points, spin-polarised): 6 to 9 s each on 4 vCPUs (Intel Xeon).", "PBEsol+U search for the lowest filling of the orbitals (12 atoms, 18 k-points, spin-polarised, light settings): 48 s on 4 vCPUs (Intel Xeon).", "Together these used 34 vCPU-minutes."]}}